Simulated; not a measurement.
{"formula": "Na3BiMg2O6", "space_group": "C2/m", "property": "electronic permittivity and Born charges", "method": {"name": "HSE06 perturbation theory, with the ions held, on the structure from r²SCAN", "program": "dft", "known_error": "In our tests of HSE06 on 19 crystals without moments, the electronic permittivity was typically 2% from the measured one, and at worst 35% too low."}, "notes": ["The indices and the reflectance, at normal incidence, hold well below the gap and above the vibrations, and the polarisability is by Clausius and Mossotti's relation. A single permittivity is a mean over directions, and the single index and the reflectance follow from the mean electronic permittivity. The principal indices are listed lowest first, and the birefringence is their spread.", "Tensors have x along a and y in the plane of a and b, and a Born tensor is that of the atom at its site's listed position, with a row for each direction of the field. An element's sites are numbered in the structure's order.", "The structure's stability wasn't tested in HSE06.", "The values leave out spin–orbit coupling.", "The remaining notes are on the crystal's structure and ground state.", "The gap in r²SCAN is typically 20 to 30% too narrow, by our tests."], "structure": {"cell": {"a": 5.426, "b": 9.402, "c": 5.7, "beta": 108.42}, "sites": [["Na", "2a", 0, 0, 0], ["Na", "4g", 0, 0.3278, 0], ["Bi", "2d", 0, 0.5, 0.5], ["Mg", "4h", 0, 0.1664, 0.5], ["O", "4i", 0.2395, 0, 0.7088], ["O", "8j", 0.2346, 0.3348, 0.7085]], "relaxed_in": "r²SCAN", "starting_structure": "a calculated one from the Materials Cloud three-dimensional crystals database, as copied in the data set Massive Atomic Diversity"}, "values": {"electronic_permittivity": 3.25, "refractive_index": 1.8, "principal_refractive_indices": [1.707, 1.849, 1.85], "birefringence": 0.142, "reflectance_below_the_gap": 0.082, "electronic_polarisability_Å3_per_formula_unit": 14.1, "electronic_permittivity_tensor": [[3.42, 0, 0], [0, 3.42, 0], [0, 0, 2.92]], "born_charges_e": [{"site": "Na1", "mean": 1.12, "tensor": [[1.17, 0, -0.04], [0, 0.81, 0], [-0.03, 0, 1.38]]}, {"site": "Na2", "mean": 1.12, "tensor": [[0.9, 0, 0.02], [0, 1.08, 0], [0.01, 0, 1.38]]}, {"site": "Bi", "mean": 4.05, "tensor": [[4.44, 0, -0.02], [0, 4.45, 0], [0.01, 0, 3.25]]}, {"site": "Mg", "mean": 1.92, "tensor": [[2.3, 0, 0.01], [0, 2.3, 0], [0, 0, 1.15]]}, {"site": "O1", "mean": -1.86, "tensor": [[-2.24, 0, 0.2], [0, -1.74, 0], [0.27, 0, -1.61]]}, {"site": "O2", "mean": -1.88, "tensor": [[-1.89, 0.24, -0.1], [0.21, -2.14, 0.18], [-0.13, 0.23, -1.62]]}]}, "ground_state": {"method": "r²SCAN", "program": "dft", "energy_above_hull_meV_per_atom": 0, "magnetic_order": "none"}, "run_times": {"this_property": ["HSE06 single point (12 atoms, 40 k-points): 9 s on 16 vCPUs (AMD EPYC).", "HSE06 DFPT permittivity and Born charges with their ground state (12 atoms, 40 k-points, further k-points of its own for the field's response): 71 s on 16 vCPUs (AMD EPYC).", "Together these used 21 vCPU-minutes."]}}